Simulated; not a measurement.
{"formula": "Ti3O5", "space_group": "P2/c", "property": "Bader charges", "method": {"name": "r²SCAN+U (U = 1.4 eV on Ti), with Bader's analysis of the density", "program": "our DFT code", "known_error": "In our tests on over 100 crystals, our DFT code's and VASP's mean charges of an element differed by 0.01 e in the median, and by about 0.3 e at most, in perchlorates, where our DFT code's match a calculation with all the electrons."}, "notes": ["Sites are numbered by element in the order of the structure's list, and are given only where an element's atoms differ by 0.05 e or more.", "A Bader charge is not an oxidation state: in a salt it's usually smaller, and in an alloy it also counts how the atoms share the space.", "Our own script averages the atoms' charges, and gives any maximum of the density on a bond between two like atoms of a non-metal or metalloid to those atoms.", "The remaining notes are on the crystal's structure and ground state.", "r²SCAN+U can choose the wrong magnetic order, or give one to a crystal that really has none.", "A U can give moments to a compound with one d electron that really has none, as it does the metal SrVO₃, and VO₂, whose ions really pair."], "values": {"mean_charges_e": {"Ti": 2.17, "O": -1.3}, "charges_of_unlike_sites_e": {"Ti1": 2.07, "Ti2": 2.1, "Ti3": 2.34, "O1": -1.34, "O2": -1.33, "O3": -1.32, "O4": -1.28, "O5": -1.26, "O6": -1.31}, "mean_basin_volumes_Å3": {"Ti": 7.8, "O": 12.8}}, "structure": {"cell": {"a": 7.153, "b": 5.14, "c": 10.041, "beta": 108.79}, "sites": [["Ti", "4g", 0.1577, 0.2355, 0.3833], ["Ti", "4g", 0.2519, 0.2498, 0.7544], ["Ti", "4g", 0.3424, 0.2535, 0.1193], ["O", "2e", 0, 0.9426, 0.25], ["O", "2f", 0.5, 0.5398, 0.25], ["O", "4g", 0.1231, 0.3973, 0.1758], ["O", "4g", 0.2195, 0.0819, 0.5667], ["O", "4g", 0.2851, 0.4054, 0.9464], ["O", "4g", 0.396, 0.092, 0.3345]], "relaxed_in": "r²SCAN+U (U = 1.4 eV on Ti)", "starting_structure": "a measured one from the Crystallography Open Database"}, "ground_state": {"method": "r²SCAN+U", "program": "our DFT code", "energy_above_hull_meV_per_atom": 0, "magnetic_order": "antiferromagnetic"}, "notes_on_the_results": {"notes": ["The remaining notes are on the crystal's structure and ground state.", "Against the structure on which the magnetic orders were first compared, the lowest one's relaxation shifts atoms by up to 0.05 Å."]}, "run_times": {"this_property": ["Our DFT code, r²SCAN+U single point with Bader charges (32 atoms, 120 k-points, spin-polarised): 1.9 min on 16 vCPUs (AMD EPYC)."]}}